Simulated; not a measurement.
{"series": "Domain walls in PbTiO₃, held at its measured room-temperature lattice (doi:10.1107/S2052520616005114)", "what_changes": "the wall", "about": "These values are gathered from the members' own records, and the series may have further members that aren't given here. A pair of members is compared in the methods that have both. The methods disagree on it if two put it in opposite orders, each by more than any stated margin, and it's otherwise too close to tell if one is within that margin. Signs are counted likewise. A percentage is null where the mean size is within the margin. Agreement between methods doesn't show that they're right.", "quantities": [{"quantity": "the wall's energy, in mJ/m²", "methods_and_checks": ["Plane-wave PAW DFT at 0 K in the DFT code. r²SCAN+rVV10, r²SCAN and PBEsol each have their own structures, and the LDA and HSE06 are single points on the first's. No directly measured wall energy was found to check these against."], "members": [{"member": "180° wall on (100)", "r²SCAN+rVV10": 187.8, "r²SCAN": 191.3, "PBEsol": 173.1, "LDA": 196.5, "HSE06": 212.2}, {"member": "180° wall on (110)", "r²SCAN+rVV10": 170.3, "r²SCAN": 172.8, "PBEsol": 156.4, "LDA": 173.5, "HSE06": 186.8}], "agreement": {"margin": 2.0, "all methods": {"on_each_member's_sign": {"agree": 2, "disagree": 0}, "on_each_pair's_order": {"agree": 1, "disagree": 0}}, "r²SCAN against r²SCAN+rVV10": {"on_each_member's_sign": {"agree": 2, "disagree": 0}, "on_each_pair's_order": {"agree": 1, "disagree": 0}, "mean_difference": 3.0, "mean_absolute_difference_as_percent_of_the_mean_size": 1.7, "mean_absolute_difference_in_changes_between_members_as_percent_of_their_mean_size": 5.7}, "PBEsol against r²SCAN+rVV10": {"on_each_member's_sign": {"agree": 2, "disagree": 0}, "on_each_pair's_order": {"agree": 1, "disagree": 0}, "mean_difference": -14.3, "mean_absolute_difference_as_percent_of_the_mean_size": 8.0, "mean_absolute_difference_in_changes_between_members_as_percent_of_their_mean_size": 4.6}, "LDA against r²SCAN+rVV10": {"on_each_member's_sign": {"agree": 2, "disagree": 0}, "on_each_pair's_order": {"agree": 1, "disagree": 0}, "mean_difference": 5.95, "mean_absolute_difference_as_percent_of_the_mean_size": 3.3, "mean_absolute_difference_in_changes_between_members_as_percent_of_their_mean_size": 31.4}, "HSE06 against r²SCAN+rVV10": {"on_each_member's_sign": {"agree": 2, "disagree": 0}, "on_each_pair's_order": {"agree": 1, "disagree": 0}, "mean_difference": 20.4, "mean_absolute_difference_as_percent_of_the_mean_size": 11.4, "mean_absolute_difference_in_changes_between_members_as_percent_of_their_mean_size": 45.1}}}, {"quantity": "the barrier to one step of the whole wall, in mJ/m²", "methods_and_checks": ["Plane-wave PAW DFT at 0 K in the DFT code. r²SCAN+rVV10, r²SCAN and PBEsol each have their own structures, and the LDA and HSE06 are single points on the first's. These barriers are for a periodic cell, and none has been checked against a measurement. In AlN eight defects' effects on one changed by 100% of their mean size, on average, in a cell of twice the area."], "members": [{"member": "180° wall on (100)", "r²SCAN+rVV10": 94.4, "r²SCAN": 98.1, "PBEsol": 94.4, "LDA": 106.6, "HSE06": 117.4}, {"member": "180° wall on (110)", "r²SCAN+rVV10": 71.4, "r²SCAN": 74.4, "PBEsol": 70.4, "LDA": 80.7, "HSE06": 92.0}], "agreement": {"margin": 2.0, "all methods": {"on_each_member's_sign": {"agree": 2, "disagree": 0}, "on_each_pair's_order": {"agree": 1, "disagree": 0}}, "r²SCAN against r²SCAN+rVV10": {"on_each_member's_sign": {"agree": 2, "disagree": 0}, "on_each_pair's_order": {"agree": 1, "disagree": 0}, "mean_difference": 3.35, "mean_absolute_difference_as_percent_of_the_mean_size": 4.0, "mean_absolute_difference_in_changes_between_members_as_percent_of_their_mean_size": 3.0}, "PBEsol against r²SCAN+rVV10": {"on_each_member's_sign": {"agree": 2, "disagree": 0}, "on_each_pair's_order": {"agree": 1, "disagree": 0}, "mean_difference": -0.5, "mean_absolute_difference_as_percent_of_the_mean_size": 0.6, "mean_absolute_difference_in_changes_between_members_as_percent_of_their_mean_size": 4.3}, "LDA against r²SCAN+rVV10": {"on_each_member's_sign": {"agree": 2, "disagree": 0}, "on_each_pair's_order": {"agree": 1, "disagree": 0}, "mean_difference": 10.7, "mean_absolute_difference_as_percent_of_the_mean_size": 13.0, "mean_absolute_difference_in_changes_between_members_as_percent_of_their_mean_size": 12.6}, "HSE06 against r²SCAN+rVV10": {"on_each_member's_sign": {"agree": 2, "disagree": 0}, "on_each_pair's_order": {"agree": 1, "disagree": 0}, "mean_difference": 21.8, "mean_absolute_difference_as_percent_of_the_mean_size": 26.3, "mean_absolute_difference_in_changes_between_members_as_percent_of_their_mean_size": 10.4}}}]}